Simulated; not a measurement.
{"formula": "C7H9ClN4O4S", "space_group": "P-1", "property": "refractive index and optical absorption", "method": {"name": "r²SCAN+rVV10 by independent particles, moved to HSE06's gap, without excitons, local fields, phonons or spin–orbit coupling", "program": "dft", "known_error": "In our tests on three crystals of molecules or rare-gas atoms the refractive index was 6 to 9% too high, partly because their relaxed cells are denser than the measured ones."}, "notes": ["Local fields, which are strong in a molecule or a molecular ion, would lower the index most along its bonds, and can halve the birefringence, though they hardly changed a carbonate's.", "The onsets rest on HSE06's gap, which is too narrow in such crystals, and leave out excitons, which lower a real edge and so take back much of that error, or reverse it. In our two tests, that gap lay 0.3 and 0.4 eV above the measured edge of absorption.", "Coordinates of k are in the reciprocal axes of the conventional cell.", "The remaining notes are on the crystal's structure and ground state.", "In a crystal of molecules, the gap in r²SCAN+rVV10 was typically 35 to 45% narrower than by G₀W₀ in our tests."], "structure": {"cell": {"a": 7.476, "b": 8.55, "c": 8.852, "alpha": 104.44, "beta": 100.24, "gamma": 101.06}, "sites": [["C", "2i", 0.1297, 0.4902, 0.2661], ["C", "2i", 0.1488, 0.3621, 0.143], ["C", "2i", 0.1857, 0.796, 0.3937], ["C", "2i", 0.194, 0.6546, 0.2685], ["C", "2i", 0.2306, 0.3989, 0.0223], ["C", "2i", 0.2899, 0.5635, 0.0274], ["C", "2i", 0.3372, 0.2307, 0.495], ["H", "2i", 0.0668, 0.4647, 0.3611], ["H", "2i", 0.1015, 0.2335, 0.1404], ["H", "2i", 0.1148, 0.7737, 0.4865], ["H", "2i", 0.1929, 0.0641, 0.5917], ["H", "2i", 0.2474, 0.3026, 0.9242], ["H", "2i", 0.3123, 0.8054, 0.1477], ["H", "2i", 0.352, 0.6046, 0.9383], ["H", "2i", 0.4336, 0.1352, 0.2996], ["H", "2i", 0.4971, 0.3534, 0.3779], ["O", "2i", 0.0866, 0.9714, 0.7486], ["O", "2i", 0.2156, 0.9802, 0.016], ["O", "2i", 0.2698, 0.7841, 0.7978], ["O", "2i", 0.4131, 0.0716, 0.8561], ["N", "2i", 0.2567, 0.075, 0.5002], ["N", "2i", 0.2642, 0.9416, 0.3882], ["N", "2i", 0.2691, 0.6842, 0.147], ["N", "2i", 0.4274, 0.2398, 0.3807], ["S", "2i", 0.3129, 0.3963, 0.6327], ["Cl", "2i", 0.2475, 0.9516, 0.8563]], "relaxed_in": "r²SCAN+rVV10", "starting_structure": "a measured one from the Crystallography Open Database"}, "values": {"refractive_index_at_long_wavelengths": 1.89, "electronic_permittivity": 3.65, "refractive_index_at_589_nm": 2.02, "refractive_index_at_589_nm_by_polarisation": {"at 36° from a": 1.59, "at 32° from c": 1.91, "at 32° from b": 2.57}, "birefringence_at_long_wavelengths": 0.68, "birefringence_at_589_nm": 0.971, "abbe_number": 5.9, "onset_of_direct_absorption_at_1_per_μm_eV": 2.86, "onset_above_band_gap_eV": 0.12, "onset_of_direct_absorption_at_10_per_μm_eV": 2.98, "direct_absorption_at_589_nm_per_μm": 0, "efficiency_of_an_ideal_solar_cell_0.5_μm_thick_by_direct_absorption_percent": 6.1}, "ground_state": {"method": "r²SCAN+rVV10", "program": "dft", "energy_above_hull_meV_per_atom": 526, "magnetic_order": "none"}, "notes_on_the_results": {"notes": ["Every transition is moved up by 0.75 eV, which makes the least direct gap 2.83 eV, as in HSE06. The band gap in HSE06 is 2.74 eV, and without phonons nothing is absorbed between the two.", "The transition across r²SCAN+rVV10's least direct gap, at the zone-boundary point k = (0, 0.5, 0), is weak: its Kane energy 2|p|²/m is 0.07 eV, as a mean over polarisations. The first transition at that point whose mean Kane energy is 1 eV or more lies 0.46 eV higher.", "Some polarisation reaches 1 per μm at 2.83 eV, and at 3.66 eV all of them do, a spread of 0.83 eV. The first polarisation lies at 34° from b and the last at 44° from a, 70° apart.", "Up to 10 eV, the mean ε₂, smoothed by 0.1 eV, has 7 peaks, of which the lowest in energy and the most prominent are 5.6 at 3.2 eV, 2.0 at 3.9 eV, 1.8 at 6.8 eV and 2.5 at 9.5 eV.", "The mean indices, the absorption, its onsets and the efficiency are from n and k averaged over the three principal polarisations, whose permittivities are the eigenvalues of the complex tensor. The electronic permittivity is the mean of those eigenvalues in the static limit, and so needn't be the mean index squared.", "Sunlight (AM1.5G) offers 3.7 mA/cm² above the band gap of 2.74 eV, of which a film 500 nm thick on a mirror, with no reflection at its front, absorbs 2.7 by direct transitions. With only the radiative loss of a perfect absorber with that gap, a film's efficiency would be 6.1%."]}, "run_times": {"this_property": ["HSE06 single point with band energies (52 atoms, 18 k-points, bands at 7 k-points): 43 s on 32 vCPUs (Intel Xeon).", "r²SCAN+rVV10 single point with independent-particle optics (52 atoms, 36 k-points, 220 bands, k·p interpolation between the k-points): 33 s on 16 vCPUs (AMD EPYC).", "r²SCAN+rVV10 single point with independent-particle optics (52 atoms, 36 k-points, 1 k-point for the optics, 68 empty bands): 45 s on 16 vCPUs (Intel Xeon).", "Together these used 44 vCPU-minutes."]}}